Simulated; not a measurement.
{"material": "amorphous B₂Sr₂O₅ on 4H-SiC", "family": "amorphous insulators on GaN and silicon carbide", "design": {"channel": "4H-SiC", "host": "Sr", "guest": "B", "share": 0.5, "nitrogen": 0}, "what": "one periodic stack of amorphous B₂Sr₂O₅ and 4H-SiC(0001), with two interfaces", "formula": "Sr24B24C120H24O72Si120", "method": "Quenched from the melt with the learned potential PET-MAD, and partly relaxed in r²SCAN with the channel's inner planes held. The barriers use this stack's line-up, HSE06 edges for the channel, and dielectric-dependent PBE0 edges for the vibrating glass. The channel is two mirrored halves, whose backs are capped with hydrogen and face each other across a gap.", "check_against_measurements": {"summary": "Barriers for holes were compared with 18 photoemission values from three groups, mostly of simple oxides on GaN. A change of insulator within one group's values was 0.63 eV off, against 1.03 eV for predicting no change, but among the metal oxides alone it was hardly better than predicting no change. Barriers for electrons failed the same check (1.6 eV off, no better than no change), and oxynitrides, the interface's own dipole and the other properties are unchecked.", "properties": {"barrier for holes": {"bar": "missed, with an error in a change of 0.63 eV, where 0.5 was allowed and predicting no change gives 1.03", "least_change_taken_as_resolved": "0.65 eV"}}, "failed": {"barrier for electrons": "an error in a change of 1.63 eV, against a bar of 0.50 and 1.60 for predicting no change"}}, "known_limit": "Against 12 measured cases on GaN and SiC, ten of this method's conduction edges were within about 0.8 eV, as often high as low. MgO's was about 3 eV too low, and that of an oxide of Al and Ti 1.5 eV too high. So a change in the barrier for electrons between insulators was no better than predicting none.", "caveats": ["By our own rule, a cell is partly crystallised if its cations' strongest Bragg peak is over half a perfect crystal's. Glassy ones have 0.15 to 0.4 of it, and some lie between.", "The hybrid's gaps of these glasses can miss those of real films by about 2 eV either way. Silica's is 9.9 eV against a measured 8.9 (Afanas'ev and Stesmans, 2000), and MgO's barriers on GaN are 2.3 eV for holes and 0.1 for electrons, against a measured 1.2 and 2.8 (Supardan and colleagues, 2019)."], "quench_ps": 13.8, "partly_crystallised": false, "strongest_bragg_peak_of_the_cations": 0.176, "barriers_ev": {"electrons": 2.118, "holes": 1.478}, "r2scan_gap_at_one_k_point_ev": 2.712, "largest_force_left_ev_angstrom": 0.128, "structure_from_learned_potential": {"lattice_angstrom": [[9.228, 5.328, 0.0], [-9.228, 5.328, 0.0], [0.0, 0.0, 47.295]], "sites_fractional": [["Si", 0.0057, 0.5031, 0.5787], ["Si", 0.1668, 0.8336, 0.5794], ["Si", 0.9995, 0.0055, 0.5798], ["Si", 0.1621, 0.3278, 0.5791], ["Si", 0.3284, 0.6619, 0.5784], ["Si", 0.3357, 0.172, 0.5796], ["Si", 0.5056, 0.5025, 0.5783], ["Si", 0.6651, 0.8345, 0.5776], ["Si", 0.5051, 0.9959, 0.5796], ["Si", 0.6696, 0.333, 0.5823], ["Si", 0.8287, 0.6659, 0.579], ["Si", 0.8389, 0.1683, 0.5804], ["C", 0.1678, 0.6693, 0.5651], ["C", 0.3371, 0.0021, 0.5682], ["C", 0.1677, 0.1659, 0.5655], ["C", 0.333, 0.4962, 0.5671], ["C", 0.496, 0.8283, 0.5654], ["C", 0.5042, 0.3349, 0.5665], ["C", 0.6671, 0.6692, 0.5649], ["C", 0.8326, 0.0006, 0.5656], ["C", 0.6694, 0.1661, 0.5676], ["C", 0.8356, 0.5011, 0.5674], ["C", 0.9988, 0.835, 0.5678], ["C", 0.0009, 0.3349, 0.5656], ["Si", 0.1667, 0.6673, 0.5257], ["Si", 0.3343, 0.0006, 0.5268], ["Si", 0.1668, 0.1666, 0.526], ["Si", 0.333, 0.4988, 0.5263], ["Si", 0.499, 0.8325, 0.5257], ["Si", 0.5009, 0.3334, 0.5264], ["Si", 0.6669, 0.6672, 0.5255], ["Si", 0.8333, 0.0004, 0.526], ["Si", 0.6674, 0.1668, 0.5269], ["Si", 0.8335, 0.4997, 0.5267], ["Si", 0.9995, 0.8337, 0.5266], ["Si", 0.9997, 0.3333, 0.526], ["C", 0.1667, 0.5, 0.513], ["C", 0.3333, 0.8333, 0.513], ["C", 0.1667, 1.0, 0.513], ["C", 0.3333, 0.3333, 0.513], ["C", 0.5, 0.6667, 0.513], ["C", 0.5, 0.1667, 0.513], ["C", 0.6667, 0.5, 0.513], ["C", 0.8333, 0.8333, 0.513], ["C", 0.6667, 1.0, 0.513], ["C", 0.8333, 0.3333, 0.513], ["C", 0.0, 0.6667, 0.513], ["C", 0.0, 0.1667, 0.513], ["Si", 0.1667, 0.5, 0.473], ["Si", 0.3333, 0.8333, 0.473], ["Si", 0.1667, 1.0, 0.473], ["Si", 0.3333, 0.3333, 0.473], ["Si", 0.5, 0.6667, 0.473], ["Si", 0.5, 0.1667, 0.473], ["Si", 0.6667, 0.5, 0.473], ["Si", 0.8333, 0.8333, 0.473], ["Si", 0.6667, 1.0, 0.473], ["Si", 0.8333, 0.3333, 0.473], ["Si", 0.0, 0.6667, 0.473], ["Si", 0.0, 0.1667, 0.473], ["C", 0.1667, 0.6667, 0.4596], ["C", 0.3333, 0.0, 0.4596], ["C", 0.1667, 0.1667, 0.4596], ["C", 0.3333, 0.5, 0.4596], ["C", 0.5, 0.8333, 0.4596], ["C", 0.5, 0.3333, 0.4596], ["C", 0.6667, 0.6667, 0.4596], ["C", 0.8333, 0.0, 0.4596], ["C", 0.6667, 0.1667, 0.4596], ["C", 0.8333, 0.5, 0.4596], ["C", 0.0, 0.8333, 0.4596], ["C", 0.0, 0.3333, 0.4596], ["Si", 0.1667, 0.6667, 0.4197], ["Si", 0.3333, 0.0, 0.4197], ["Si", 0.1667, 0.1667, 0.4197], ["Si", 0.3333, 0.5, 0.4197], ["Si", 0.5, 0.8333, 0.4197], ["Si", 0.5, 0.3333, 0.4197], ["Si", 0.6667, 0.6667, 0.4197], ["Si", 0.8333, 0.0, 0.4197], ["Si", 0.6667, 0.1667, 0.4197], ["Si", 0.8333, 0.5, 0.4197], ["Si", 0.0, 0.8333, 0.4197], ["Si", 0.0, 0.3333, 0.4197], ["C", 1.0, 0.5, 0.4065], ["C", 0.1667, 0.8333, 0.4065], ["C", 0.0, 0.0, 0.4065], ["C", 0.1667, 0.3333, 0.4065], ["C", 0.3333, 0.6667, 0.4065], ["C", 0.3333, 0.1667, 0.4065], ["C", 0.5, 0.5, 0.4065], ["C", 0.6667, 0.8333, 0.4065], ["C", 0.5, 1.0, 0.4065], ["C", 0.6667, 0.3333, 0.4065], ["C", 0.8333, 0.6667, 0.4065], ["C", 0.8333, 0.1667, 0.4065], ["Si", 1.0, 0.5, 0.3665], ["Si", 0.1667, 0.8333, 0.3665], ["Si", 0.0, 0.0, 0.3665], ["Si", 0.1667, 0.3333, 0.3665], ["Si", 0.3333, 0.6667, 0.3665], ["Si", 0.3333, 0.1667, 0.3665], ["Si", 0.5, 0.5, 0.3665], ["Si", 0.6667, 0.8333, 0.3665], ["Si", 0.5, 1.0, 0.3665], ["Si", 0.6667, 0.3333, 0.3665], ["Si", 0.8333, 0.6667, 0.3665], ["Si", 0.8333, 0.1667, 0.3665], ["C", 0.1667, 0.6667, 0.3531], ["C", 0.3333, 0.0, 0.3531], ["C", 0.1667, 0.1667, 0.3531], ["C", 0.3333, 0.5, 0.3531], ["C", 0.5, 0.8333, 0.3531], ["C", 0.5, 0.3333, 0.3531], ["C", 0.6667, 0.6667, 0.3531], ["C", 0.8333, 0.0, 0.3531], ["C", 0.6667, 0.1667, 0.3531], ["C", 0.8333, 0.5, 0.3531], ["C", 0.0, 0.8333, 0.3531], ["C", 0.0, 0.3333, 0.3531], ["H", 0.1667, 0.6667, 0.3305], ["H", 0.3333, 0.0, 0.3305], ["H", 0.1667, 0.1667, 0.3305], ["H", 0.3333, 0.5, 0.3305], ["H", 0.5, 0.8333, 0.3305], ["H", 0.5, 0.3333, 0.3305], ["H", 0.6667, 0.6667, 0.3305], ["H", 0.8333, 0.0, 0.3305], ["H", 0.6667, 0.1667, 0.3305], ["H", 0.8333, 0.5, 0.3305], ["H", 0.0, 0.8333, 0.3305], ["H", 0.0, 0.3333, 0.3305], ["Si", 0.0074, 0.5065, 0.001], ["Si", 0.1648, 0.8395, 0.0015], ["Si", 0.9982, 0.9971, 0.0026], ["Si", 0.1644, 0.328, 0.0004], ["Si", 0.3317, 0.6698, 0.0006], ["Si", 0.3292, 0.1696, 0.0015], ["Si", 0.5011, 0.5006, 0.9969], ["Si", 0.6681, 0.8362, 0.9966], ["Si", 0.5054, 0.0101, 0.0], ["Si", 0.6686, 0.3347, 0.001], ["Si", 0.8419, 0.6766, 0.9983], ["Si", 0.8281, 0.1702, 0.0003], ["C", 0.1688, 0.6728, 0.0142], ["C", 0.3352, 0.0044, 0.0128], ["C", 0.1642, 0.166, 0.0151], ["C", 0.3325, 0.5004, 0.0116], ["C", 0.501, 0.8369, 0.0115], ["C", 0.5003, 0.3354, 0.0126], ["C", 0.6689, 0.6689, 0.0109], ["C", 0.8319, 0.0032, 0.0124], ["C", 0.6674, 0.1707, 0.0153], ["C", 0.8371, 0.5051, 0.0117], ["C", 0.9996, 0.8342, 0.0157], ["C", 0.0005, 0.3352, 0.0124], ["Si", 0.167, 0.6678, 0.0538], ["Si", 0.3339, 0.0009, 0.0533], ["Si", 0.1663, 0.1666, 0.0543], ["Si", 0.3336, 0.5001, 0.0526], ["Si", 0.5006, 0.834, 0.0525], ["Si", 0.5002, 0.3341, 0.053], ["Si", 0.6672, 0.6672, 0.0519], ["Si", 0.8323, 0.0001, 0.0529], ["Si", 0.6666, 0.167, 0.0541], ["Si", 0.834, 0.5015, 0.0528], ["Si", 0.9993, 0.8329, 0.0543], ["Si", 1.0, 0.3334, 0.0532], ["C", 0.1667, 0.5, 0.0664], ["C", 0.3333, 0.8333, 0.0664], ["C", 0.1667, 1.0, 0.0664], ["C", 0.3333, 0.3333, 0.0664], ["C", 0.5, 0.6667, 0.0664], ["C", 0.5, 0.1667, 0.0664], ["C", 0.6667, 0.5, 0.0664], ["C", 0.8333, 0.8333, 0.0664], ["C", 0.6667, 1.0, 0.0664], ["C", 0.8333, 0.3333, 0.0664], ["C", 0.0, 0.6667, 0.0664], ["C", 0.0, 0.1667, 0.0664], ["Si", 0.1667, 0.5, 0.1065], ["Si", 0.3333, 0.8333, 0.1065], ["Si", 0.1667, 1.0, 0.1065], ["Si", 0.3333, 0.3333, 0.1065], ["Si", 0.5, 0.6667, 0.1065], ["Si", 0.5, 0.1667, 0.1065], ["Si", 0.6667, 0.5, 0.1065], ["Si", 0.8333, 0.8333, 0.1065], ["Si", 0.6667, 1.0, 0.1065], ["Si", 0.8333, 0.3333, 0.1065], ["Si", 0.0, 0.6667, 0.1065], ["Si", 0.0, 0.1667, 0.1065], ["C", 0.1667, 0.6667, 0.1198], ["C", 0.3333, 0.0, 0.1198], ["C", 0.1667, 0.1667, 0.1198], ["C", 0.3333, 0.5, 0.1198], ["C", 0.5, 0.8333, 0.1198], ["C", 0.5, 0.3333, 0.1198], ["C", 0.6667, 0.6667, 0.1198], ["C", 0.8333, 0.0, 0.1198], ["C", 0.6667, 0.1667, 0.1198], ["C", 0.8333, 0.5, 0.1198], ["C", 0.0, 0.8333, 0.1198], ["C", 0.0, 0.3333, 0.1198], ["Si", 0.1667, 0.6667, 0.1597], ["Si", 0.3333, 0.0, 0.1597], ["Si", 0.1667, 0.1667, 0.1597], ["Si", 0.3333, 0.5, 0.1597], ["Si", 0.5, 0.8333, 0.1597], ["Si", 0.5, 0.3333, 0.1597], ["Si", 0.6667, 0.6667, 0.1597], ["Si", 0.8333, 0.0, 0.1597], ["Si", 0.6667, 0.1667, 0.1597], ["Si", 0.8333, 0.5, 0.1597], ["Si", 0.0, 0.8333, 0.1597], ["Si", 0.0, 0.3333, 0.1597], ["C", 1.0, 0.5, 0.1729], ["C", 0.1667, 0.8333, 0.1729], ["C", 0.0, 0.0, 0.1729], ["C", 0.1667, 0.3333, 0.1729], ["C", 0.3333, 0.6667, 0.1729], ["C", 0.3333, 0.1667, 0.1729], ["C", 0.5, 0.5, 0.1729], ["C", 0.6667, 0.8333, 0.1729], ["C", 0.5, 1.0, 0.1729], ["C", 0.6667, 0.3333, 0.1729], ["C", 0.8333, 0.6667, 0.1729], ["C", 0.8333, 0.1667, 0.1729], ["Si", 1.0, 0.5, 0.2129], ["Si", 0.1667, 0.8333, 0.2129], ["Si", 0.0, 0.0, 0.2129], ["Si", 0.1667, 0.3333, 0.2129], ["Si", 0.3333, 0.6667, 0.2129], ["Si", 0.3333, 0.1667, 0.2129], ["Si", 0.5, 0.5, 0.2129], ["Si", 0.6667, 0.8333, 0.2129], ["Si", 0.5, 1.0, 0.2129], ["Si", 0.6667, 0.3333, 0.2129], ["Si", 0.8333, 0.6667, 0.2129], ["Si", 0.8333, 0.1667, 0.2129], ["C", 0.1667, 0.6667, 0.2263], ["C", 0.3333, 0.0, 0.2263], ["C", 0.1667, 0.1667, 0.2263], ["C", 0.3333, 0.5, 0.2263], ["C", 0.5, 0.8333, 0.2263], ["C", 0.5, 0.3333, 0.2263], ["C", 0.6667, 0.6667, 0.2263], ["C", 0.8333, 0.0, 0.2263], ["C", 0.6667, 0.1667, 0.2263], ["C", 0.8333, 0.5, 0.2263], ["C", 0.0, 0.8333, 0.2263], ["C", 0.0, 0.3333, 0.2263], ["H", 0.1667, 0.6667, 0.2489], ["H", 0.3333, 0.0, 0.2489], ["H", 0.1667, 0.1667, 0.2489], ["H", 0.3333, 0.5, 0.2489], ["H", 0.5, 0.8333, 0.2489], ["H", 0.5, 0.3333, 0.2489], ["H", 0.6667, 0.6667, 0.2489], ["H", 0.8333, 0.0, 0.2489], ["H", 0.6667, 0.1667, 0.2489], ["H", 0.8333, 0.5, 0.2489], ["H", 0.0, 0.8333, 0.2489], ["H", 0.0, 0.3333, 0.2489], ["B", 0.5779, 0.7641, 0.8061], ["Sr", 0.7262, 0.0935, 0.7719], ["O", 0.7276, 0.4573, 0.8643], ["O", 0.9815, 0.0925, 0.7632], ["O", 0.5301, 0.5219, 0.6131], ["O", 0.0028, 0.9757, 0.9683], ["O", 0.4935, 0.4872, 0.963], ["O", 0.0535, 0.8563, 0.6551], ["O", 0.3064, 0.6692, 0.9651], ["O", 0.9677, 0.2863, 0.7413], ["O", 0.6756, 0.3189, 0.9664], ["B", 0.6701, 0.183, 0.9541], ["O", 0.2014, 0.6824, 0.7274], ["Sr", 0.3339, 0.8663, 0.7709], ["O", 0.6514, 0.8371, 0.6127], ["O", 0.6708, 0.8427, 0.9626], ["Sr", 0.0848, 0.1072, 0.8118], ["O", 0.8668, 0.1687, 0.6146], ["O", 0.5237, 0.9734, 0.6141], ["O", 0.2996, 0.1732, 0.9667], ["O", 0.4055, 0.3853, 0.7369], ["O", 0.5372, 0.0061, 0.8714], ["B", 0.033, 0.2056, 0.7445], ["O", 0.8019, 0.6073, 0.7289], ["O", 0.1675, 0.6619, 0.9258], ["Sr", 0.2857, 0.4243, 0.8547], ["O", 0.6348, 0.8986, 0.9022], ["B", 0.6519, 0.9982, 0.8819], ["Sr", 0.9061, 0.5695, 0.6534], ["O", 0.6791, 0.5373, 0.9082], ["Sr", 0.8414, 0.8905, 0.6571], ["Sr", 0.6221, 0.1616, 0.6553], ["B", 0.7221, 0.3676, 0.7993], ["O", 0.0096, 0.1721, 0.6555], ["O", 0.5298, 0.9428, 0.7339], ["Sr", 0.3817, 0.7859, 0.8447], ["O", 0.2712, 0.9359, 0.8208], ["O", 0.0785, 0.7017, 0.834], ["B", 0.6606, 0.5873, 0.6285], ["Sr", 0.4447, 0.1799, 0.8448], ["O", 0.0157, 0.6946, 0.7022], ["O", 0.5306, 0.0491, 0.9659], ["O", 0.763, 0.5112, 0.7932], ["O", 0.0417, 0.8861, 0.9259], ["O", 0.1557, 0.1468, 0.9268], ["O", 0.2862, 0.0397, 0.9068], ["B", 0.1814, 0.5787, 0.9019], ["O", 0.7974, 0.3595, 0.6809], ["O", 0.9989, 0.0343, 0.6138], ["O", 0.1373, 0.3059, 0.6135], ["O", 0.4816, 0.3836, 0.8794], ["Sr", 0.7962, 0.6973, 0.8334], ["O", 0.1426, 0.8663, 0.7388], ["B", 0.1203, 0.615, 0.817], ["Sr", 0.4173, 0.9157, 0.9206], ["Sr", 0.6044, 0.3722, 0.7084], ["Sr", 0.8923, 0.8263, 0.7615], ["O", 0.1586, 0.8204, 0.6138], ["O", 0.8282, 0.3271, 0.7996], ["Sr", 0.1938, 0.0332, 0.698], ["Sr", 0.0175, 0.3515, 0.6906], ["O", 0.6641, 0.5959, 0.6564], ["O", 0.0255, 0.8559, 0.8059], ["O", 0.2968, 0.4606, 0.7004], ["B", 0.1713, 0.5789, 0.6283], ["O", 0.1471, 0.8481, 0.9672], ["Sr", 0.8719, 0.4975, 0.924], ["O", 0.6179, 0.1958, 0.7396], ["O", 0.6755, 0.3358, 0.616], ["O", 0.5807, 0.2668, 0.8035], ["O", 0.8975, 0.8379, 0.7052], ["O", 0.6901, 0.7688, 0.7908], ["O", 0.3898, 0.2477, 0.6632], ["O", 0.8807, 0.9513, 0.8502], ["O", 0.3192, 0.2863, 0.8203], ["O", 0.1524, 0.5269, 0.8317], ["B", 0.1934, 0.1959, 0.9541], ["O", 0.7958, 0.6567, 0.6137], ["B", 0.0179, 0.8517, 0.9559], ["Sr", 0.857, 0.0421, 0.9301], ["O", 0.8014, 0.177, 0.9659], ["B", 0.165, 0.0175, 0.9188], ["B", 0.127, 0.8369, 0.8194], ["O", 0.152, 0.2348, 0.7258], ["B", 0.1647, 0.8959, 0.6381], ["O", 0.1506, 0.2876, 0.9656], ["B", 0.6312, 0.4625, 0.8827], ["B", 0.1253, 0.7502, 0.7233], ["B", 0.2928, 0.3707, 0.7216], ["B", 0.5828, 0.8978, 0.6283], ["O", 0.7956, 0.1004, 0.8737], ["O", 0.8854, 0.7103, 0.9639], ["O", 0.4579, 0.0664, 0.7007], ["Sr", 0.4023, 0.7598, 0.6964], ["O", 0.1719, 0.5707, 0.6563], ["Sr", 0.4853, 0.2905, 0.9285], ["O", 0.3011, 0.0114, 0.646], ["Sr", 0.9043, 0.3641, 0.8512], ["Sr", 0.9447, 0.4928, 0.7588], ["Sr", 0.5476, 0.6595, 0.9248], ["B", 0.0026, 0.1727, 0.6263], ["B", 0.3436, 0.1563, 0.6413], ["O", 0.3367, 0.1975, 0.6139], ["O", 0.0221, 0.2107, 0.8518], ["B", 0.172, 0.6212, 0.9529], ["O", 0.3198, 0.6329, 0.8928], ["O", 0.6652, 0.1912, 0.9252], ["Sr", 0.3332, 0.4327, 0.6501], ["O", 0.0414, 0.5267, 0.9659], ["O", 0.588, 0.8975, 0.6564], ["O", 0.038, 0.5198, 0.6135], ["O", 0.0551, 0.4673, 0.8938], ["O", 0.5137, 0.6575, 0.8271], ["B", 0.5367, 0.0707, 0.7244], ["Sr", 0.4972, 0.4382, 0.787], ["B", 0.896, 0.7134, 0.7112], ["O", 0.141, 0.6453, 0.7893], ["O", 0.5303, 0.8626, 0.8013], ["O", 0.3036, 0.641, 0.6134], ["B", 0.9021, 0.0805, 0.8583]]}, "structure_after_r2scan": {"lattice_angstrom": [[9.228, 5.328, 0.0], [-9.228, 5.328, 0.0], [0.0, 0.0, 47.295]], "sites_fractional": [["Si", 0.006, 0.5024, 0.5788], ["Si", 0.1668, 0.8325, 0.5793], ["Si", 0.9993, 0.0047, 0.5799], ["Si", 0.1621, 0.3272, 0.579], ["Si", 0.3288, 0.6616, 0.5783], ["Si", 0.3352, 0.1705, 0.5797], ["Si", 0.5048, 0.5015, 0.5781], ["Si", 0.6652, 0.834, 0.5777], ["Si", 0.5049, 0.9954, 0.5797], ["Si", 0.6696, 0.3323, 0.5825], ["Si", 0.8284, 0.6654, 0.579], ["Si", 0.8385, 0.1676, 0.5803], ["C", 0.1679, 0.6688, 0.565], ["C", 0.3369, 0.0012, 0.5681], ["C", 0.1679, 0.1653, 0.5656], ["C", 0.3329, 0.4959, 0.5669], ["C", 0.4963, 0.8281, 0.5654], ["C", 0.5035, 0.3338, 0.5666], ["C", 0.6668, 0.6687, 0.5648], ["C", 0.8325, 0.9998, 0.5656], ["C", 0.6691, 0.1656, 0.5676], ["C", 0.8358, 0.5007, 0.5675], ["C", 0.9989, 0.8344, 0.5678], ["C", 0.0006, 0.3343, 0.5655], ["Si", 0.1668, 0.6671, 0.5257], ["Si", 0.3344, 0.0005, 0.5269], ["Si", 0.1668, 0.1664, 0.5261], ["Si", 0.333, 0.4986, 0.5264], ["Si", 0.499, 0.8323, 0.5258], ["Si", 0.5008, 0.3331, 0.5266], ["Si", 0.6668, 0.6672, 0.5256], ["Si", 0.8332, 0.0001, 0.5261], ["Si", 0.6674, 0.1668, 0.5271], ["Si", 0.8336, 0.4996, 0.5269], ["Si", 0.9994, 0.8336, 0.5268], ["Si", 0.9996, 0.3332, 0.5261], ["C", 0.1667, 0.5, 0.513], ["C", 0.3333, 0.8333, 0.513], ["C", 0.1667, 1.0, 0.513], ["C", 0.3333, 0.3333, 0.513], ["C", 0.5, 0.6667, 0.513], ["C", 0.5, 0.1667, 0.513], ["C", 0.6667, 0.5, 0.513], ["C", 0.8333, 0.8333, 0.513], ["C", 0.6667, 1.0, 0.513], ["C", 0.8333, 0.3333, 0.513], ["C", 0.0, 0.6667, 0.513], ["C", 0.0, 0.1667, 0.513], ["Si", 0.1667, 0.5, 0.473], ["Si", 0.3333, 0.8333, 0.473], ["Si", 0.1667, 1.0, 0.473], ["Si", 0.3333, 0.3333, 0.473], ["Si", 0.5, 0.6667, 0.473], ["Si", 0.5, 0.1667, 0.473], ["Si", 0.6667, 0.5, 0.473], ["Si", 0.8333, 0.8333, 0.473], ["Si", 0.6667, 1.0, 0.473], ["Si", 0.8333, 0.3333, 0.473], ["Si", 0.0, 0.6667, 0.473], ["Si", 0.0, 0.1667, 0.473], ["C", 0.1667, 0.6667, 0.4596], ["C", 0.3333, 0.0, 0.4596], ["C", 0.1667, 0.1667, 0.4596], ["C", 0.3333, 0.5, 0.4596], ["C", 0.5, 0.8333, 0.4596], ["C", 0.5, 0.3333, 0.4596], ["C", 0.6667, 0.6667, 0.4596], ["C", 0.8333, 0.0, 0.4596], ["C", 0.6667, 0.1667, 0.4596], ["C", 0.8333, 0.5, 0.4596], ["C", 0.0, 0.8333, 0.4596], ["C", 0.0, 0.3333, 0.4596], ["Si", 0.1667, 0.6667, 0.4197], ["Si", 0.3333, 0.0, 0.4197], ["Si", 0.1667, 0.1667, 0.4197], ["Si", 0.3333, 0.5, 0.4197], ["Si", 0.5, 0.8333, 0.4197], ["Si", 0.5, 0.3333, 0.4197], ["Si", 0.6667, 0.6667, 0.4197], ["Si", 0.8333, 0.0, 0.4197], ["Si", 0.6667, 0.1667, 0.4197], ["Si", 0.8333, 0.5, 0.4197], ["Si", 0.0, 0.8333, 0.4197], ["Si", 0.0, 0.3333, 0.4197], ["C", 1.0, 0.5, 0.4065], ["C", 0.1667, 0.8333, 0.4065], ["C", 0.0, 0.0, 0.4065], ["C", 0.1667, 0.3333, 0.4065], ["C", 0.3333, 0.6667, 0.4065], ["C", 0.3333, 0.1667, 0.4065], ["C", 0.5, 0.5, 0.4065], ["C", 0.6667, 0.8333, 0.4065], ["C", 0.5, 1.0, 0.4065], ["C", 0.6667, 0.3333, 0.4065], ["C", 0.8333, 0.6667, 0.4065], ["C", 0.8333, 0.1667, 0.4065], ["Si", 1.0, 0.5, 0.3665], ["Si", 0.1667, 0.8333, 0.3665], ["Si", 0.0, 0.0, 0.3665], ["Si", 0.1667, 0.3333, 0.3665], ["Si", 0.3333, 0.6667, 0.3665], ["Si", 0.3333, 0.1667, 0.3665], ["Si", 0.5, 0.5, 0.3665], ["Si", 0.6667, 0.8333, 0.3665], ["Si", 0.5, 1.0, 0.3665], ["Si", 0.6667, 0.3333, 0.3665], ["Si", 0.8333, 0.6667, 0.3665], ["Si", 0.8333, 0.1667, 0.3665], ["C", 0.1667, 0.6667, 0.3531], ["C", 0.3333, 0.0, 0.3531], ["C", 0.1667, 0.1667, 0.3531], ["C", 0.3333, 0.5, 0.3531], ["C", 0.5, 0.8333, 0.3531], ["C", 0.5, 0.3333, 0.3531], ["C", 0.6667, 0.6667, 0.3531], ["C", 0.8333, 0.0, 0.3531], ["C", 0.6667, 0.1667, 0.3531], ["C", 0.8333, 0.5, 0.3531], ["C", 0.0, 0.8333, 0.3531], ["C", 0.0, 0.3333, 0.3531], ["H", 0.1667, 0.6667, 0.3305], ["H", 0.3333, 0.0, 0.3305], ["H", 0.1667, 0.1667, 0.3305], ["H", 0.3333, 0.5, 0.3305], ["H", 0.5, 0.8333, 0.3305], ["H", 0.5, 0.3333, 0.3305], ["H", 0.6667, 0.6667, 0.3305], ["H", 0.8333, 0.0, 0.3305], ["H", 0.6667, 0.1667, 0.3305], ["H", 0.8333, 0.5, 0.3305], ["H", 0.0, 0.8333, 0.3305], ["H", 0.0, 0.3333, 0.3305], ["Si", 0.0053, 0.5038, 0.0], ["Si", 0.1635, 0.837, 0.0014], ["Si", 0.9968, 0.9954, 0.0025], ["Si", 0.1635, 0.3256, 0.0001], ["Si", 0.3303, 0.6668, 0.0007], ["Si", 0.3281, 0.1669, 0.0014], ["Si", 0.4995, 0.4969, 0.9974], ["Si", 0.6658, 0.8331, 0.997], ["Si", 0.5026, 0.0057, 0.0008], ["Si", 0.6659, 0.3303, 0.0004], ["Si", 0.8393, 0.6737, 0.9985], ["Si", 0.826, 0.1669, 0.0001], ["C", 0.1667, 0.67, 0.0139], ["C", 0.3329, 0.0016, 0.0131], ["C", 0.1631, 0.1641, 0.015], ["C", 0.3311, 0.498, 0.0118], ["C", 0.499, 0.8337, 0.012], ["C", 0.4991, 0.3322, 0.0128], ["C", 0.6672, 0.6663, 0.0112], ["C", 0.8309, 0.001, 0.0124], ["C", 0.666, 0.168, 0.0154], ["C", 0.8351, 0.502, 0.0112], ["C", 0.9982, 0.8323, 0.0156], ["C", 0.9992, 0.3331, 0.0119], ["Si", 0.1665, 0.6674, 0.0536], ["Si", 0.3334, 0.0004, 0.0533], ["Si", 0.166, 0.1662, 0.0541], ["Si", 0.3331, 0.4995, 0.0526], ["Si", 0.5002, 0.8332, 0.0526], ["Si", 0.5, 0.3332, 0.0529], ["Si", 0.667, 0.6667, 0.052], ["Si", 0.8323, 0.9998, 0.0528], ["Si", 0.6664, 0.1667, 0.054], ["Si", 0.8336, 0.5007, 0.0525], ["Si", 0.9992, 0.8326, 0.0542], ["Si", 0.9998, 0.3331, 0.0528], ["C", 0.1667, 0.5, 0.0664], ["C", 0.3333, 0.8333, 0.0664], ["C", 0.1667, 1.0, 0.0664], ["C", 0.3333, 0.3333, 0.0664], ["C", 0.5, 0.6667, 0.0664], ["C", 0.5, 0.1667, 0.0664], ["C", 0.6667, 0.5, 0.0664], ["C", 0.8333, 0.8333, 0.0664], ["C", 0.6667, 1.0, 0.0664], ["C", 0.8333, 0.3333, 0.0664], ["C", 0.0, 0.6667, 0.0664], ["C", 0.0, 0.1667, 0.0664], ["Si", 0.1667, 0.5, 0.1065], ["Si", 0.3333, 0.8333, 0.1065], ["Si", 0.1667, 1.0, 0.1065], ["Si", 0.3333, 0.3333, 0.1065], ["Si", 0.5, 0.6667, 0.1065], ["Si", 0.5, 0.1667, 0.1065], ["Si", 0.6667, 0.5, 0.1065], ["Si", 0.8333, 0.8333, 0.1065], ["Si", 0.6667, 1.0, 0.1065], ["Si", 0.8333, 0.3333, 0.1065], ["Si", 0.0, 0.6667, 0.1065], ["Si", 0.0, 0.1667, 0.1065], ["C", 0.1667, 0.6667, 0.1198], ["C", 0.3333, 0.0, 0.1198], ["C", 0.1667, 0.1667, 0.1198], ["C", 0.3333, 0.5, 0.1198], ["C", 0.5, 0.8333, 0.1198], ["C", 0.5, 0.3333, 0.1198], ["C", 0.6667, 0.6667, 0.1198], ["C", 0.8333, 0.0, 0.1198], ["C", 0.6667, 0.1667, 0.1198], ["C", 0.8333, 0.5, 0.1198], ["C", 0.0, 0.8333, 0.1198], ["C", 0.0, 0.3333, 0.1198], ["Si", 0.1667, 0.6667, 0.1597], ["Si", 0.3333, 0.0, 0.1597], ["Si", 0.1667, 0.1667, 0.1597], ["Si", 0.3333, 0.5, 0.1597], ["Si", 0.5, 0.8333, 0.1597], ["Si", 0.5, 0.3333, 0.1597], ["Si", 0.6667, 0.6667, 0.1597], ["Si", 0.8333, 0.0, 0.1597], ["Si", 0.6667, 0.1667, 0.1597], ["Si", 0.8333, 0.5, 0.1597], ["Si", 0.0, 0.8333, 0.1597], ["Si", 0.0, 0.3333, 0.1597], ["C", 1.0, 0.5, 0.1729], ["C", 0.1667, 0.8333, 0.1729], ["C", 0.0, 0.0, 0.1729], ["C", 0.1667, 0.3333, 0.1729], ["C", 0.3333, 0.6667, 0.1729], ["C", 0.3333, 0.1667, 0.1729], ["C", 0.5, 0.5, 0.1729], ["C", 0.6667, 0.8333, 0.1729], ["C", 0.5, 1.0, 0.1729], ["C", 0.6667, 0.3333, 0.1729], ["C", 0.8333, 0.6667, 0.1729], ["C", 0.8333, 0.1667, 0.1729], ["Si", 1.0, 0.5, 0.2129], ["Si", 0.1667, 0.8333, 0.2129], ["Si", 0.0, 0.0, 0.2129], ["Si", 0.1667, 0.3333, 0.2129], ["Si", 0.3333, 0.6667, 0.2129], ["Si", 0.3333, 0.1667, 0.2129], ["Si", 0.5, 0.5, 0.2129], ["Si", 0.6667, 0.8333, 0.2129], ["Si", 0.5, 1.0, 0.2129], ["Si", 0.6667, 0.3333, 0.2129], ["Si", 0.8333, 0.6667, 0.2129], ["Si", 0.8333, 0.1667, 0.2129], ["C", 0.1667, 0.6667, 0.2263], ["C", 0.3333, 0.0, 0.2263], ["C", 0.1667, 0.1667, 0.2263], ["C", 0.3333, 0.5, 0.2263], ["C", 0.5, 0.8333, 0.2263], ["C", 0.5, 0.3333, 0.2263], ["C", 0.6667, 0.6667, 0.2263], ["C", 0.8333, 0.0, 0.2263], ["C", 0.6667, 0.1667, 0.2263], ["C", 0.8333, 0.5, 0.2263], ["C", 0.0, 0.8333, 0.2263], ["C", 0.0, 0.3333, 0.2263], ["H", 0.1667, 0.6667, 0.2489], ["H", 0.3333, 0.0, 0.2489], ["H", 0.1667, 0.1667, 0.2489], ["H", 0.3333, 0.5, 0.2489], ["H", 0.5, 0.8333, 0.2489], ["H", 0.5, 0.3333, 0.2489], ["H", 0.6667, 0.6667, 0.2489], ["H", 0.8333, 0.0, 0.2489], ["H", 0.6667, 0.1667, 0.2489], ["H", 0.8333, 0.5, 0.2489], ["H", 0.0, 0.8333, 0.2489], ["H", 0.0, 0.3333, 0.2489], ["B", 0.5983, 0.7625, 0.8023], ["Sr", 0.7237, 0.0614, 0.7711], ["O", 0.7578, 0.4777, 0.8688], ["O", 0.9952, 0.0795, 0.7612], ["O", 0.5285, 0.5207, 0.613], ["O", 0.0021, 0.9745, 0.9681], ["O", 0.4913, 0.479, 0.9638], ["O", 0.0516, 0.8494, 0.6549], ["O", 0.3062, 0.6646, 0.9653], ["O", 0.9581, 0.2615, 0.7405], ["O", 0.6679, 0.3079, 0.9659], ["B", 0.6621, 0.1715, 0.9541], ["O", 0.1917, 0.651, 0.7234], ["Sr", 0.3198, 0.8187, 0.7692], ["O", 0.6513, 0.8358, 0.6128], ["O", 0.6667, 0.837, 0.9631], ["Sr", 0.0418, 0.0647, 0.8128], ["O", 0.8661, 0.1684, 0.6145], ["O", 0.524, 0.9727, 0.6142], ["O", 0.2974, 0.1673, 0.9664], ["O", 0.396, 0.3605, 0.7379], ["O", 0.5068, 0.9618, 0.8709], ["B", 0.0331, 0.1899, 0.7426], ["O", 0.8005, 0.595, 0.7288], ["O", 0.1773, 0.6531, 0.9246], ["Sr", 0.2523, 0.3615, 0.8591], ["O", 0.6144, 0.8768, 0.9039], ["B", 0.626, 0.9663, 0.8821], ["Sr", 0.8971, 0.5572, 0.6522], ["O", 0.6553, 0.525, 0.9088], ["Sr", 0.8438, 0.8892, 0.6572], ["Sr", 0.6201, 0.157, 0.6558], ["B", 0.7016, 0.3321, 0.8015], ["O", 0.0086, 0.1722, 0.6555], ["O", 0.5239, 0.9305, 0.7333], ["Sr", 0.3833, 0.7373, 0.842], ["O", 0.2604, 0.8699, 0.8205], ["O", 0.0503, 0.6414, 0.8302], ["B", 0.659, 0.588, 0.6283], ["Sr", 0.404, 0.1148, 0.8466], ["O", 0.0064, 0.6735, 0.7001], ["O", 0.5235, 0.0389, 0.9667], ["O", 0.7353, 0.4713, 0.7928], ["O", 0.0359, 0.8772, 0.9257], ["O", 0.1518, 0.1398, 0.9265], ["O", 0.2751, 0.0297, 0.9047], ["B", 0.1742, 0.5516, 0.9018], ["O", 0.7956, 0.3526, 0.6814], ["O", 0.9982, 0.0332, 0.6139], ["O", 0.1371, 0.3054, 0.6134], ["O", 0.4937, 0.3505, 0.8763], ["Sr", 0.7872, 0.6682, 0.8314], ["O", 0.1405, 0.838, 0.737], ["B", 0.1102, 0.5644, 0.815], ["Sr", 0.4093, 0.9118, 0.9217], ["Sr", 0.5993, 0.3599, 0.7099], ["Sr", 0.9051, 0.8165, 0.76], ["O", 0.1605, 0.818, 0.6137], ["O", 0.8095, 0.2938, 0.8005], ["Sr", 0.1987, 0.022, 0.6988], ["Sr", 0.0229, 0.3557, 0.6913], ["O", 0.6618, 0.5964, 0.6561], ["O", 0.0235, 0.8265, 0.8068], ["O", 0.3107, 0.4556, 0.7004], ["B", 0.1733, 0.5763, 0.6281], ["O", 0.1452, 0.8457, 0.967], ["Sr", 0.8943, 0.5579, 0.9186], ["O", 0.6224, 0.1855, 0.7414], ["O", 0.6762, 0.3348, 0.6162], ["O", 0.565, 0.2359, 0.81], ["O", 0.8958, 0.824, 0.7048], ["O", 0.737, 0.822, 0.7918], ["O", 0.3947, 0.2436, 0.6632], ["O", 0.8568, 0.9151, 0.8544], ["O", 0.2807, 0.2273, 0.8233], ["O", 0.1519, 0.4876, 0.8314], ["B", 0.1906, 0.1897, 0.954], ["O", 0.7946, 0.6565, 0.6136], ["B", 0.0155, 0.8503, 0.9563], ["Sr", 0.8391, 0.0326, 0.9297], ["O", 0.7956, 0.1686, 0.9659], ["B", 0.1577, 0.0106, 0.918], ["B", 0.1137, 0.7855, 0.8187], ["O", 0.1484, 0.2264, 0.7224], ["B", 0.1635, 0.8903, 0.6381], ["O", 0.1503, 0.2837, 0.9653], ["B", 0.6343, 0.4516, 0.883], ["B", 0.1177, 0.722, 0.7205], ["B", 0.2933, 0.3576, 0.721], ["B", 0.5824, 0.8964, 0.6283], ["O", 0.7674, 0.0701, 0.8735], ["O", 0.8831, 0.7097, 0.964], ["O", 0.4606, 0.0698, 0.7022], ["Sr", 0.4065, 0.7406, 0.6958], ["O", 0.1756, 0.5652, 0.6561], ["Sr", 0.4872, 0.2825, 0.9282], ["O", 0.2989, 0.0062, 0.6468], ["Sr", 0.8903, 0.3435, 0.852], ["Sr", 0.9135, 0.4528, 0.7587], ["Sr", 0.5306, 0.6468, 0.9269], ["B", 0.002, 0.1726, 0.6263], ["B", 0.3443, 0.1511, 0.6415], ["O", 0.3346, 0.1911, 0.6142], ["O", 0.9988, 0.1753, 0.8549], ["B", 0.173, 0.6144, 0.9523], ["O", 0.3069, 0.5813, 0.8931], ["O", 0.648, 0.1657, 0.9253], ["Sr", 0.3333, 0.4246, 0.6498], ["O", 0.0402, 0.5262, 0.9648], ["O", 0.5868, 0.8947, 0.6564], ["O", 0.0395, 0.5188, 0.6135], ["O", 0.0401, 0.454, 0.8945], ["O", 0.5377, 0.6353, 0.8185], ["B", 0.5366, 0.0638, 0.7255], ["Sr", 0.462, 0.3831, 0.7902], ["B", 0.8917, 0.6973, 0.7102], ["O", 0.1302, 0.5889, 0.787], ["O", 0.5212, 0.834, 0.7982], ["O", 0.3052, 0.6406, 0.6132], ["B", 0.8767, 0.0458, 0.8608]]}, "definitions": "The barrier for holes is the channel's valence edge less the insulator's, and that for electrons is the insulator's conduction edge less the channel's. By our own rule, the glass's valence edge passes over one filled level for every 20 anions, which in oxides usually puts it 0.2 to 0.7 eV under the highest, and with nitrogen can put it further. Its conduction edge passes over up to as many empty levels that are spread over fewer than ten atoms.", "run_times": ["r²SCAN and HSE06 on the channel's crystal (8 atoms): 8 s on 16 vCPUs (Intel Xeon).", "melt, quench and vibrations of the glass with PET-MAD, 6 runs (117 atoms): 2,378 to 2,568 s each on 4 vCPUs (AMD EPYC).", "r²SCAN relaxation of the glass in the DFT code, 6 runs (117 atoms): 240 to 799 s each on 16 vCPUs (AMD EPYC, Intel Xeon).", "levels of the glass in the DFT code, once with HSE06 and twice with dielectric-dependent PBE0, 6 runs (117 atoms): 255 to 711 s each on 16 vCPUs (AMD EPYC, Intel Xeon).", "melt and quench of the insulator on the channel with PET-MAD, 10 runs (288 atoms): 840 to 2,467 s each on 16 vCPUs (AMD EPYC, Intel Xeon).", "r²SCAN relaxation of the stack in the DFT code, 10 runs (384 atoms): 297 to 663 s each on 16 vCPUs (AMD EPYC, Intel Xeon)."]}